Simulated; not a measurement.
{"formula": "Hf4SnSi", "space_group": "P4/mcc", "property": "optical response and colour of a metal", "method": {"name": "r²SCAN", "program": "dft", "known_error": "In our tests on 21 metals, its reflectance near 633 nm missed the measured one by 4 percentage points in the median, but by 19 to 28 in copper, TiN and AuAl₂, and in an earlier test by 38 in VN."}, "notes": ["The spectrum is that of independent particles, without local fields or spin–orbit coupling. The free electrons' damping isn't calculated, but taken as 0.1 eV. The transitions between bands are smeared by 0.1 eV, and their lifetimes, which would smooth peaks and dips, are left out.", "A reflectance is a flat surface's at normal incidence, and the colour is that of its mirror reflection in daylight. They and ε are means over polarisations. The film is free-standing and has that mean ε, and the sunlight is AM1.5G. The sphere is far smaller than the wavelength, and a value for a range is a mean over photon energy.", "The lowest plasmon is taken as the first energy at which ε₁ rises through zero with an ε₂ under 2, or under 5 if that zero is sharp. The strongest peak of energy loss can lie far higher. Over 8 eV ε₁ often grazes zero, so the plasmon can be many eV wide, and another zero could have counted. Its energy hasn't been tested against measurement."], "values": {"unscreened_plasma_energy_of_free_electrons_eV": 3.35, "least_unscreened_plasma_energy_over_polarisations_eV": 2.59, "polarisation_of_plasmon_and_onset": "along c", "lowest_plasmon_eV": 16.78, "interband_onset_eV": null, "reflectance_percent": {"450 nm": 45, "550 nm": 46, "633 nm": 50, "650 nm": 50}, "permittivity_at_633_nm": {"ε1": 3.3, "ε2": 18}, "interband_ε2": {"0.5 eV": 43, "0.75 eV": 32, "1 eV": 26, "1.25 eV": 24, "1.5 eV": 20, "2 eV": 17, "3 eV": 13, "5 eV": 8.5}, "colour_CIELAB": {"L*": 74, "a*": 2, "b*": 2, "C*": 3}, "sunlight_absorbed_by_an_opaque_piece_percent": 47, "daylight_through_a_10_nm_film_percent": 28, "width_of_hyperbolic_range_eV": 0.0, "absorption_of_a_small_sphere_in_water_um2_per_um3": {"400 to 700 nm": 15, "700 to 1350 nm": 5.6}, "mean_interband_ε2_from_800_to_2500_nm": 27}, "structure": {"cell": {"a": 6.71, "c": 5.411}, "sites": [["Hf", "8m", 0.1665, 0.3589, 0], ["Sn", "2a", 0, 0, 0.25], ["Si", "2c", 0.5, 0.5, 0.25]], "relaxed_in": "r²SCAN", "starting_structure": "a calculated one from the Alexandria database"}, "ground_state": {"method": "r²SCAN", "program": "dft", "energy_above_hull_meV_per_atom": 61, "magnetic_order": "none"}, "notes_on_the_results": {"notes": ["The free electrons' plasma energy is 3.35 eV (2.6 across c and 4.5 along c). The plasmon is given for light polarised along c, where the crystal conducts best. That polarisation's ε₁ first rises through zero at 2.16 eV, but with an ε₂ of 11 that is too damped to count as a plasmon. The lowest zero that is sharp, or has little loss, is the plasmon at 16.78 eV.", "Up to 8 eV, the mean ε₂ of the transitions between bands has a local peak of 11 at 6.4 eV. For light polarised along c, the ε₂ of the transitions between bands is already over 1 at 0.3 eV, the lowest energy that is looked at, so no onset is given. A clear window, in which it stays under 1 just above the plasmon, is looked for only where the plasmon lies under 5 eV.", "At 633 nm, by axis, ε is 5.9 + 20i across c and −1.8 + 14i along c.", "The absorption of a small sphere of it in water has no strong, clear peak between 0.5 and 5 eV, but rises to 45 μm² per μm³ by 5 eV. The sphere's plasmon needs ε₁ near −3.5 and a small ε₂.", "From 0.42 eV to 2.16 eV, ε₁ is negative for one polarisation and positive for another, and that is the widest of several such stretches. But to count as hyperbolic it has to be larger in size than ε₂ in both, and no such range is 0.05 eV wide. Within that stretch it comes nearest at 0.96 eV, where ε is 12 + 28i across c and −25 + 27i along c."]}, "run_times": {"this_property": ["r²SCAN single point with independent-particle optics (12 atoms, 250 k-points, 234 bands, k·p interpolation between the k-points): 4.7 min on 4 vCPUs (Intel Xeon)."]}}